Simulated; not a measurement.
{"formula": "Y5CuAu4", "space_group": "P4/mmm", "property": "plasma frequency and Fermi velocity", "method": {"name": "r²SCAN", "program": "The DFT code and BoltzTraP2 26.3.1", "known_error": "In our tests on 28 metals, its plasma frequencies missed the measured ones by 13% in the median and were mostly too high, most of all in the magnets Fe and FeSn, at 1.7 and 2.6 times the measured."}, "notes": ["BoltzTraP2 interpolated the bands from 255 irreducible k-points. The sums over the Fermi surface are at 300 K, without spin–orbit coupling. The plasma frequency is Drude's, unscreened. All electrons are taken to have one mean free path λ, which isn't calculated. Correlations that make electrons heavier are left out."], "values": {"plasma_frequency_eV": 4.97, "rms_fermi_velocity_1e5_m_per_s": 6.44, "resistivity_times_mean_free_path_1e-16_ohm_m2": 13.4, "lowest_plasma_frequency_eV": 4.38, "highest_plasma_frequency_eV": 5.24, "resistivity_times_mean_free_path_along_best_axis_1e-16_ohm_m2": 11.7, "resistivity_times_mean_free_path_along_worst_axis_1e-16_ohm_m2": 18.5}, "structure": {"cell": {"a": 3.565, "c": 17.798}, "sites": [["Y", "1a", 0, 0, 0], ["Y", "2g", 0, 0, 0.2026], ["Y", "2g", 0, 0, 0.4048], ["Cu", "1d", 0.5, 0.5, 0.5], ["Au", "2h", 0.5, 0.5, 0.1018], ["Au", "2h", 0.5, 0.5, 0.3046]], "relaxed_in": "r²SCAN", "starting_structure": "a calculated one from the Alexandria database"}, "ground_state": {"method": "r²SCAN", "program": "dft", "energy_above_hull_meV_per_atom": 38, "magnetic_order": "none"}, "notes_on_the_results": {"notes": ["The plasma frequency is 5.24 eV in the ab plane and 4.38 along c, with a root mean square of 4.97. On their own k-mesh, these sums have 0.52 states per eV and atom at the Fermi level.", "The resistivity times λ is 11.7 × 10⁻¹⁶ Ω m² in the ab plane and 18.5 along c, with a harmonic mean of 13.4."]}, "run_times": {"this_property": ["r²SCAN single point with band energies (10 atoms, 256 k-points, bands at 45 k-points): 26 s on 4 vCPUs (AMD EPYC).", "r²SCAN single point with band energies, 4 runs (10 atoms, 256 k-points): from 13 s (bands at 108 k-points) to 30 s (bands at 320 k-points) on 16 vCPUs (AMD EPYC), summing to 81 s.", "BoltzTraP2, band interpolation and Boltzmann transport, 3 runs (10 atoms, 10 bands): from 10 s (255 irreducible k-points) to 12 s (108 irreducible k-points) on 4 vCPUs (AMD EPYC), summing to 33 s.", "Together these used 26 vCPU-minutes."]}}